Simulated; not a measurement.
{"formula": "CoZn3", "space_group": "P6_3/mmc", "property": "electric field gradients and quadrupole couplings", "method": {"name": "r²SCAN", "program": "dft", "known_error": "In our tests on 74 crystals, none a known magnet or with a U, 83 quadrupole couplings lay typically 10% from the measured ones, but small ones can be far off, and in four salts with nearly degenerate d orbitals Fe's Mössbauer splittings were mostly 1.6 to 3 times too large."}, "notes": ["The gradients are for atoms at rest. Vzz is the tensor's principal value of largest size. A coupling is the size of eQVzz/h, for the isotope's tabulated quadrupole moment Q (Stone, IAEA, INDC(NDS)-0833, 2021).", "The gradients are those of the magnetic state, whose order, uneven filling of the orbitals or slight distortion can give a site a gradient or an asymmetry that the structure's symmetry forbids. Where it makes a site's atoms differ, the largest is given. An NQR line leaves out the hyperfine field of that order, which would split it.", "The remaining notes are on the crystal's structure and ground state.", "r²SCAN puts the magnetic metals Cr, Fe and Co too low in energy beside many of their compounds, so one that has been made can seem unstable, most of all where that element is among its competing phases.", "r²SCAN can give a metal moments that are too large, or that the real one lacks, and can choose the wrong order."], "caution": "Some of these results are doubtful; see the notes after them.", "values": {"sites": {"Co": {"Vzz_1e21_V_per_m2": -1.71, "asymmetry": 0.0, "Vzz_axis": "along c", "isotope": "59Co", "quadrupole_coupling_size_MHz": 17.3, "highest_NQR_line_MHz": 3.72}, "Zn": {"Vzz_1e21_V_per_m2": 2.47, "asymmetry": 0.23, "isotope": "67Zn", "quadrupole_coupling_size_MHz": 7.3, "highest_NQR_line_MHz": 2.17}}}, "structure": {"cell": {"a": 5.274, "c": 4.252}, "sites": [["Co", "2c", "1/3", "2/3", 0.25], ["Zn", "6h", 0.8299, 0.6598, 0.25]], "relaxed_in": "r²SCAN", "starting_structure": "a calculated one from the Alexandria database"}, "ground_state": {"method": "r²SCAN", "program": "dft", "energy_above_hull_meV_per_atom": 58, "magnetic_order": "antiferromagnetic"}, "notes_on_the_results": {"notes": ["By Löwdin's projections, Co's d orbitals hold 8.08 electrons, and dxy + dx²−y² − (dxz + dyz)/2 − dz² is −0.07, with z along the axis of Vzz. These counts move charge from anions to cations, so they compare only between sites with like neighbours, and to about 0.03 electron. A positive imbalance makes Vzz more positive, but uneven p orbitals, which aren't counted, often outweigh it.", "At Zn, a coarser mesh of k-points may change the gradient by up to a quarter, or by 0.04 × 10²¹ V/m² where it is small.", "The remaining notes are on the crystal's structure and ground state.", "Another structure of this formula, one from the Materials Project in space group I4/mmm, lies 24 meV per atom below the crystal.", "In its magnetic order, a distortion shifts atoms by up to 0.09 Å, which is averaged out in the structure that is given."]}, "run_times": {"this_property": ["r²SCAN single point with electric field gradients, 2 runs (16 atoms, spin-polarised): 56 s (450 k-points) and 78 s (1,125 k-points) on 16 vCPUs.", "r²SCAN single point (16 atoms, 450 k-points, spin-polarised): 63 s on 16 vCPUs (AMD EPYC).", "Together these used 53 vCPU-minutes."]}}